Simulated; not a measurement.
{"formula": "Cu", "space_group": "Fm-3m", "property": "dilute substitutional solute", "of": {"solute": "Sc"}, "method": {"name": "r²SCAN supercell, relaxed in a fixed cell and corrected for its strain", "program": "dft", "known_error": "In pure non-magnetic metals, plain r²SCAN missed 22 measured heats of solution by 0.13 eV on average and up to 0.5, 32 changes of volume by 0.6 Å³ and up to 3.8, with transition metals' the worst, and 18 bindings with a vacancy by 0.07 eV and up to 0.2, and all three heats at saturation were 0.3 to 0.7 eV too high."}, "notes": ["One atom of Sc took the place of one of Cu in a supercell of 64 atoms that repeats every 10.1 Å, and the atoms were relaxed in the fixed cell.", "No site between the atoms was calculated. Each relaxation kept its starting symmetry, so a lower form with less would have been missed. Zero-point motion and the entropy of vibrations are left out."], "caution": "Some of these results are doubtful; see the notes after them.", "values": {"replaces": "Cu", "heat_of_solution_from_its_element_eV": -0.03, "heat_of_solution_at_saturation_eV": 0.97, "change_of_volume_Å3_per_solute_atom": 9.2, "strongest_binding_with_a_neighbouring_vacancy_eV": 0.35}, "structure": {"cell": {"a": 3.577}, "sites": [["Cu", "4a", 0, 0, 0]], "relaxed_in": "r²SCAN", "starting_structure": "a measured one from the Crystallography Open Database"}, "ground_state": {"method": "r²SCAN", "program": "dft", "energy_above_hull_meV_per_atom": 0, "magnetic_order": "none"}, "notes_on_the_results": {"notes": ["Its heat of solution is −0.03 eV, counted from hcp Sc (space group P6_3/mmc, ferromagnetic in r²SCAN, unlike the real metal; the moments lower it by about 40 meV per atom). At saturation the heat is 0.97 eV, with a chemical potential, counted from the element at 0 K, of −0.99 eV for Sc, in equilibrium with solid ScCu₅ (structure by analogy). That heat depends on how stable solid ScCu₅ really is, for which only a predicted structure was used. The higher that is, the less dissolves.", "Relaxing moves the nearest atoms: 12 Cu by 0.07 Å outwards on average. By the cell's stress and the host's bulk modulus, each atom of Sc would swell the crystal by 9.2 Å³, or 81% of a mean atom's volume. For the fixed cell's strain, 0.04 eV has been taken off its energy there. For so large a misfit, larger cells changed the heats by up to 0.2 eV in our tests. The Sc has next to no moment.", "Its binding energy with a vacancy of Cu at 2.53 Å is 0.35 eV, so they attract. There the Sc moves 0.41 Å towards the empty site, which is 16% of the way. That is counted from the solute and the vacancy in cells of their own, with every cell corrected for its strain.", "The remaining notes are on the crystal's structure and ground state.", "Only estimates put some other structures of this formula higher, so one may still be lower. They rest partly on a stored DFT result in the DFT code's r²SCAN+rVV10, shifted by a fit to the scale of the DFT code's r²SCAN, and partly on structures that a learned potential relaxed, and DFT didn't."]}, "run_times": {"this_property": ["Choice of a supercell: 6 s on 16 vCPUs (AMD EPYC).", "r²SCAN single point, 3 runs (1 atom, 24×24×24 k-mesh): 4 to 5 s each on 4 vCPUs (AMD EPYC), summing to 14 s.", "r²SCAN single point, 7 runs: from 33 s (64 atoms, 3×3×3 k-mesh, spin-polarised) to 5.3 min (63 atoms, 6×6×6 k-mesh) on 16 vCPUs (AMD EPYC), summing to 13 min.", "r²SCAN relaxation in a fixed cell, 6 runs (3×3×3 k-mesh): from 21 s (64 atoms, 4 steps) to 90 s (63 atoms, 6 steps) on 16 vCPUs (AMD EPYC), summing to 4.4 min.", "Together these used 4.6 vCPU-hours.", "Its runs, timed or not, include those on the perfect crystal, but not any shared ones behind its elements' energies and its competing phases."]}}